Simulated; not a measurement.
{"formula": "NiPtGa6", "space_group": "C2/m", "property": "optical response and colour of a metal", "method": {"name": "r²SCAN", "program": "dft", "known_error": "In our tests on 21 metals, its reflectance near 633 nm missed the measured one by 4 percentage points in the median, but by 19 to 28 in copper, TiN and AuAl₂, and in an earlier test by 38 in VN."}, "notes": ["The spectrum is that of independent particles, without local fields or spin–orbit coupling. The free electrons' damping isn't calculated, but taken as 0.1 eV. The transitions between bands are smeared by 0.1 eV, and their lifetimes, which would smooth peaks and dips, are left out.", "A reflectance is a flat surface's at normal incidence, and the colour is that of its mirror reflection in daylight. They and ε are means over polarisations. The film is free-standing and has that mean ε, and the sunlight is AM1.5G. The sphere is far smaller than the wavelength, and a value for a range is a mean over photon energy.", "The lowest plasmon is taken as the first energy at which ε₁ rises through zero with an ε₂ under 2, or under 5 if that zero is sharp. The strongest peak of energy loss can lie far higher. Over 8 eV ε₁ often grazes zero, so the plasmon can be many eV wide, and another zero could have counted. Its energy hasn't been tested against measurement."], "structure": {"cell": {"a": 12.104, "b": 3.988, "c": 7.007, "beta": 126.41}, "sites": [["Ni", "2a", 0, 0, 0], ["Pt", "2d", 0, 0.5, 0.5], ["Ga", "4i", 0.098, 0, 0.7842], ["Ga", "4i", 0.2436, 0, 0.2675], ["Ga", "4i", 0.4084, 0, 0.7522]], "relaxed_in": "r²SCAN", "starting_structure": "a calculated one from the Alexandria database"}, "values": {"unscreened_plasma_energy_of_free_electrons_eV": 6.17, "least_unscreened_plasma_energy_over_polarisations_eV": 5.78, "polarisation_of_plasmon_and_onset": "in the direction in which the crystal conducts best", "lowest_plasmon_eV": 14.78, "interband_onset_eV": null, "reflectance_percent": {"450 nm": 63, "550 nm": 66, "633 nm": 68, "650 nm": 69}, "permittivity_at_633_nm": {"ε1": -12, "ε2": 21}, "interband_ε2": {"0.5 eV": 88, "0.75 eV": 61, "1 eV": 39, "1.25 eV": 36, "1.5 eV": 32, "2 eV": 20, "3 eV": 12, "5 eV": 6.1}, "plasmonic_quality_−ε1/ε2_at_633_nm": 0.59, "colour_CIELAB": {"L*": 85, "a*": -1, "b*": 3, "C*": 3}, "sunlight_absorbed_by_an_opaque_piece_percent": 29, "daylight_through_a_10_nm_film_percent": 20, "width_of_hyperbolic_range_eV": 0.0, "absorption_of_a_small_sphere_in_water_um2_per_um3": {"400 to 700 nm": 15, "700 to 1350 nm": 3.4}, "mean_interband_ε2_from_800_to_2500_nm": 48}, "ground_state": {"method": "r²SCAN", "program": "dft", "energy_above_hull_meV_per_atom": 82, "magnetic_order": "none"}, "notes_on_the_results": {"notes": ["The free electrons' plasma energy is 6.17 eV (6.6 along b, 6.2 nearly perpendicular to the ab plane and 5.8 at 6° from a). The plasmon is given for light polarised in the direction in which the crystal conducts best. With the transitions between bands, the lowest plasmon lies at 14.78 eV, where that polarisation's ε₁ rises through zero and ε₂, with the free electrons' part, is 0.55.", "For light polarised in the direction in which the crystal conducts best, the ε₂ of the transitions between bands is already over 1 at 0.3 eV, the lowest energy that is looked at, so no onset is given. A clear window, in which it stays under 1 just above the plasmon, is looked for only where the plasmon lies under 5 eV.", "At 633 nm, depending on the polarisation, the reflectance runs from 66 to 70%, a contrast of 4 points.", "The absorption of a small sphere of it in water has no strong, clear peak between 0.5 and 5 eV, but rises to 88 μm² per μm³ by 5 eV. The sphere's plasmon needs ε₁ near −3.5 and a small ε₂."]}, "run_times": {"this_property": ["r²SCAN single point with independent-particle optics (8 atoms, 450 k-points, 110 bands, k·p interpolation between the k-points): 2.4 min on 4 vCPUs (Intel Xeon)."]}}